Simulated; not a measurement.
{"formula": "LaBi5O9", "space_group": "Cm", "property": "shifts of the vibrations at Γ with pressure", "method": {"name": "harmonic modes at Γ, from force constants by displacements in r²SCAN+rVV10, in cells with 2% less and more volume, with the shape and atoms relaxed", "program": "The DFT code, with our own scripts for the modes and their slopes", "known_error": "In our tests on 14 insulators without moments, half of 62 measured slopes, all under 10 cm⁻¹ per GPa, were met within 0.4, and nine in ten within 1.1."}, "notes": ["A Grüneisen parameter is −d ln ν/d ln V, and a slope is that times the frequency over the bulk modulus, both at zero pressure and 0 K.", "A line whose frequency is imaginary or zero is given no shift.", "Under 50 cm⁻¹ neither a Grüneisen parameter nor a slope counts as a value, since a small error in the forces can change them much.", "In our tests, two codes' Grüneisen parameters differed by up to 0.15 for lines above 170 cm⁻¹, and mostly by up to 0.4 for those from 90 to 150, and none under 90 was compared. For a line near 90 cm⁻¹ that pressure softens fast, they were −5.9 and −4.4.", "Polar modes are taken at their transverse frequencies.", "The cell's angles change too, so the axes' changes needn't add up to the volume's.", "A negative frequency is an imaginary one.", "Wavevectors q are in the reciprocal axes of the conventional cell.", "The vibrations are calculated without spin–orbit coupling, which can shift them with such heavy atoms.", "The remaining notes are on the crystal's structure and ground state.", "The gap in r²SCAN+rVV10 is typically 20 to 30% too narrow, by our tests."], "caution": "Some of these results are doubtful; see the notes after them.", "values": {"highest_mode_slope_cm-1_per_GPa": null, "highest_mode_gruneisen_parameter": null, "least_gruneisen_parameter_of_modes_from_50_cm-1": null, "modes": [{"frequency_cm-1": -62, "symmetry": "A″", "allowed_in": "Raman and infrared", "gruneisen_parameter": null, "slope_cm-1_per_GPa": null, "kinetic_energy_and_motion": "Bi 67%, O 31%"}, {"frequency_cm-1": 45, "symmetry": "A″", "allowed_in": "Raman and infrared", "gruneisen_parameter": null, "slope_cm-1_per_GPa": null, "kinetic_energy_and_motion": "Bi 93%"}, {"frequency_cm-1": 51, "symmetry": "A′", "allowed_in": "Raman and infrared", "gruneisen_parameter": null, "slope_cm-1_per_GPa": null, "kinetic_energy_and_motion": "Bi 79%"}, {"frequency_cm-1": 51, "symmetry": "A′", "allowed_in": "Raman and infrared", "gruneisen_parameter": null, "slope_cm-1_per_GPa": null, "kinetic_energy_and_motion": "Bi 91%"}, {"frequency_cm-1": 63, "symmetry": "A″", "allowed_in": "Raman and infrared", "gruneisen_parameter": null, "slope_cm-1_per_GPa": null, "kinetic_energy_and_motion": "Bi 95%"}, {"frequency_cm-1": 68, "symmetry": "A″", "allowed_in": "Raman and infrared", "gruneisen_parameter": null, "slope_cm-1_per_GPa": null, "kinetic_energy_and_motion": "Bi 84%"}, {"frequency_cm-1": 80, "symmetry": "A′", "allowed_in": "Raman and infrared", "gruneisen_parameter": null, "slope_cm-1_per_GPa": null, "kinetic_energy_and_motion": "Bi 89%"}, {"frequency_cm-1": 81, "symmetry": "A′", "allowed_in": "Raman and infrared", "gruneisen_parameter": null, "slope_cm-1_per_GPa": null, "kinetic_energy_and_motion": "Bi 74%, O 19%"}, {"frequency_cm-1": 95, "symmetry": "A′", "allowed_in": "Raman and infrared", "gruneisen_parameter": null, "slope_cm-1_per_GPa": null, "kinetic_energy_and_motion": "Bi 70%, La 20%"}, {"frequency_cm-1": 97, "symmetry": "A″", "allowed_in": "Raman and infrared", "gruneisen_parameter": null, "slope_cm-1_per_GPa": null, "kinetic_energy_and_motion": "La 48%, Bi 39%"}, {"frequency_cm-1": 108, "symmetry": "A′", "allowed_in": "Raman and infrared", "gruneisen_parameter": null, "slope_cm-1_per_GPa": null, "kinetic_energy_and_motion": "Bi 81%"}, {"frequency_cm-1": 116, "symmetry": "A′", "allowed_in": "Raman and infrared", "gruneisen_parameter": null, "slope_cm-1_per_GPa": null, "kinetic_energy_and_motion": "Bi 67%, O 20%"}, {"frequency_cm-1": 117, "symmetry": "A″", "allowed_in": "Raman and infrared", "gruneisen_parameter": null, "slope_cm-1_per_GPa": null, "kinetic_energy_and_motion": "O 58%, La 23%, Bi 19%"}, {"frequency_cm-1": 130, "symmetry": "A′", "allowed_in": "Raman and infrared", "gruneisen_parameter": null, "slope_cm-1_per_GPa": null, "kinetic_energy_and_motion": "Bi 49%, O 28%, La 23%"}, {"frequency_cm-1": 154, "symmetry": "A′", "allowed_in": "Raman and infrared", "gruneisen_parameter": null, "slope_cm-1_per_GPa": null, "kinetic_energy_and_motion": "Bi 54%, O 36%"}, {"frequency_cm-1": 163, "symmetry": "A″", "allowed_in": "Raman and infrared", "gruneisen_parameter": null, "slope_cm-1_per_GPa": null, "kinetic_energy_and_motion": "O 88%; stretches Bi–O"}, {"frequency_cm-1": 166, "symmetry": "A′", "allowed_in": "Raman and infrared", "gruneisen_parameter": null, "slope_cm-1_per_GPa": null, "kinetic_energy_and_motion": "Bi 72%"}, {"frequency_cm-1": 178, "symmetry": "A′", "allowed_in": "Raman and infrared", "gruneisen_parameter": null, "slope_cm-1_per_GPa": null, "kinetic_energy_and_motion": "O 40%, La 33%, Bi 28%"}, {"frequency_cm-1": 195, "symmetry": "A′", "allowed_in": "Raman and infrared", "gruneisen_parameter": null, "slope_cm-1_per_GPa": null, "kinetic_energy_and_motion": "O 65%, La 20%"}, {"frequency_cm-1": 219, "symmetry": "A″", "allowed_in": "Raman and infrared", "gruneisen_parameter": null, "slope_cm-1_per_GPa": null, "kinetic_energy_and_motion": "O 94%; stretches Bi–O"}, {"frequency_cm-1": 222, "symmetry": "A′", "allowed_in": "Raman and infrared", "gruneisen_parameter": null, "slope_cm-1_per_GPa": null, "kinetic_energy_and_motion": "O 74%, Bi 24%"}, {"frequency_cm-1": 246, "symmetry": "A″", "allowed_in": "Raman and infrared", "gruneisen_parameter": null, "slope_cm-1_per_GPa": null, "kinetic_energy_and_motion": "O 95%"}, {"frequency_cm-1": 248, "symmetry": "A′", "allowed_in": "Raman and infrared", "gruneisen_parameter": null, "slope_cm-1_per_GPa": null, "kinetic_energy_and_motion": "O 84%"}, {"frequency_cm-1": 277, "symmetry": "A′", "allowed_in": "Raman and infrared", "gruneisen_parameter": null, "slope_cm-1_per_GPa": null, "kinetic_energy_and_motion": "O 93%"}, {"frequency_cm-1": 284, "symmetry": "A′", "allowed_in": "Raman and infrared", "gruneisen_parameter": null, "slope_cm-1_per_GPa": null, "kinetic_energy_and_motion": "O 93%"}, {"frequency_cm-1": 305, "symmetry": "A′", "allowed_in": "Raman and infrared", "gruneisen_parameter": null, "slope_cm-1_per_GPa": null, "kinetic_energy_and_motion": "O 93%"}, {"frequency_cm-1": 319, "symmetry": "A″", "allowed_in": "Raman and infrared", "gruneisen_parameter": null, "slope_cm-1_per_GPa": null, "kinetic_energy_and_motion": "O 96%"}, {"frequency_cm-1": 324, "symmetry": "A′", "allowed_in": "Raman and infrared", "gruneisen_parameter": null, "slope_cm-1_per_GPa": null, "kinetic_energy_and_motion": "O 97%; stretches Bi–O"}, {"frequency_cm-1": 345, "symmetry": "A″", "allowed_in": "Raman and infrared", "gruneisen_parameter": null, "slope_cm-1_per_GPa": null, "kinetic_energy_and_motion": "O 98%; stretches Bi–O"}, {"frequency_cm-1": 355, "symmetry": "A′", "allowed_in": "Raman and infrared", "gruneisen_parameter": null, "slope_cm-1_per_GPa": null, "kinetic_energy_and_motion": "O 99%; stretches Bi–O"}, {"frequency_cm-1": 367, "symmetry": "A″", "allowed_in": "Raman and infrared", "gruneisen_parameter": null, "slope_cm-1_per_GPa": null, "kinetic_energy_and_motion": "O 97%; stretches Bi–O"}, {"frequency_cm-1": 377, "symmetry": "A″", "allowed_in": "Raman and infrared", "gruneisen_parameter": null, "slope_cm-1_per_GPa": null, "kinetic_energy_and_motion": "O 100%; stretches Bi–O"}, {"frequency_cm-1": 390, "symmetry": "A′", "allowed_in": "Raman and infrared", "gruneisen_parameter": null, "slope_cm-1_per_GPa": null, "kinetic_energy_and_motion": "O 97%; stretches Bi–O"}, {"frequency_cm-1": 410, "symmetry": "A′", "allowed_in": "Raman and infrared", "gruneisen_parameter": null, "slope_cm-1_per_GPa": null, "kinetic_energy_and_motion": "O 99%; stretches Bi–O"}, {"frequency_cm-1": 416, "symmetry": "A′", "allowed_in": "Raman and infrared", "gruneisen_parameter": null, "slope_cm-1_per_GPa": null, "kinetic_energy_and_motion": "O 98%; stretches Bi–O"}, {"frequency_cm-1": 424, "symmetry": "A′", "allowed_in": "Raman and infrared", "gruneisen_parameter": null, "slope_cm-1_per_GPa": null, "kinetic_energy_and_motion": "O 99%; stretches Bi–O"}, {"frequency_cm-1": 435, "symmetry": "A″", "allowed_in": "Raman and infrared", "gruneisen_parameter": null, "slope_cm-1_per_GPa": null, "kinetic_energy_and_motion": "O 99%; stretches Bi–O"}, {"frequency_cm-1": 460, "symmetry": "A′", "allowed_in": "Raman and infrared", "gruneisen_parameter": null, "slope_cm-1_per_GPa": null, "kinetic_energy_and_motion": "O 98%; stretches Bi–O"}, {"frequency_cm-1": 474, "symmetry": "A′", "allowed_in": "Raman and infrared", "gruneisen_parameter": null, "slope_cm-1_per_GPa": null, "kinetic_energy_and_motion": "O 97%; stretches Bi–O"}, {"frequency_cm-1": 504, "symmetry": "A′", "allowed_in": "Raman and infrared", "gruneisen_parameter": null, "slope_cm-1_per_GPa": null, "kinetic_energy_and_motion": "O 97%; stretches Bi–O"}, {"frequency_cm-1": 552, "symmetry": "A′", "allowed_in": "Raman and infrared", "gruneisen_parameter": null, "slope_cm-1_per_GPa": null, "kinetic_energy_and_motion": "O 96%; stretches Bi–O"}, {"frequency_cm-1": 611, "symmetry": "A′", "allowed_in": "Raman and infrared", "gruneisen_parameter": null, "slope_cm-1_per_GPa": null, "kinetic_energy_and_motion": "O 95%; stretches Bi–O"}], "bulk_modulus_GPa": 56, "percent_change_of_axes_for_1_percent_of_volume": {"a": 0.55, "b": 0.1, "c": 0.31}}, "structure": {"cell": {"a": 18.473, "b": 3.961, "c": 6.846, "beta": 98.03}, "sites": [["La", "2a", 0, 0, 0], ["Bi", "2a", 0.1599, 0, 0.4016], ["Bi", "2a", 0.3272, 0, 0.0728], ["Bi", "2a", 0.4803, 0, 0.4946], ["Bi", "2a", 0.6643, 0, 0.8846], ["Bi", "2a", 0.8245, 0, 0.6166], ["O", "2a", 0.0476, 0, 0.3578], ["O", "2a", 0.1445, 0, 0.057], ["O", "2a", 0.2649, 0, 0.7663], ["O", "2a", 0.3588, 0, 0.4563], ["O", "2a", 0.4444, 0, 0.1355], ["O", "2a", 0.5501, 0, 0.8433], ["O", "2a", 0.6513, 0, 0.5548], ["O", "2a", 0.8562, 0, 0.9504], ["O", "2a", 0.9434, 0, 0.651]], "relaxed_in": "r²SCAN+rVV10", "starting_structure": "a calculated one from the Materials Project"}, "ground_state": {"method": "r²SCAN+rVV10", "program": "dft", "energy_above_hull_meV_per_atom": 73, "magnetic_order": "none"}, "notes_on_the_results": {"notes": ["The lines at 51, 81 and 377 cm⁻¹ move too unevenly on the two sides to have a single slope. Squeezing and stretching give Grüneisen parameters of 5.23 and −1.27 at 51 cm⁻¹; 0.54 and −1.47 at 81 cm⁻¹; 0.74 and 1.31 at 377 cm⁻¹. Any other figure for such a line is the mean of the two sides', and counts as no value.", "An imaginary frequency means that in r²SCAN+rVV10 the crystal would distort along that vibration. Moving the atoms along the vibration at 62i cm⁻¹ would lower the space group to P1.", "No shift counts as a value, since the structure is unstable as calculated.", "Its harmonic spectrum, by frozen waves, has a mode of 68i cm⁻¹ at q = (1/2, 1/2, 0), so the crystal may distort at 0 K, and all of this is for the undistorted structure.", "The remaining notes are on the crystal's structure and ground state.", "The crystal's relaxation moved far from the starting structure."]}, "run_times": {"this_property": ["r²SCAN+rVV10 relaxation in a fixed cell, 9 runs (15 atoms, 160 k-points): from 18 s (1 step) to 1.7 min (7 steps) on 16 vCPUs, summing to 7.3 min.", "r²SCAN+rVV10 finite-difference Γ-point phonons with their ground state, 3 runs (15 atoms, 135 k-points): 3.4 to 23 min each on 16 vCPUs, summing to 37 min.", "Together these used 12 vCPU-hours."]}}